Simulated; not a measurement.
{"formula": "Ag2ScCl5", "space_group": "Cmcm", "property": "relaxed structure and formation energy", "method": {"name": "r²SCAN+rVV10", "program": "dft"}, "notes": ["A learned potential took the relaxation's first steps, and DFT finished it. No distortion of lower symmetry was looked for, except any that an order of spins or orbitals brings, so the crystal may be unstable against one.", "The hull is built from a list of measured and predicted phases of these elements, in the same method. Most of those were relaxed by a learned potential and then loosely by DFT, which in a few left the potential's cell as it was.", "In our tests the cohesive energies of 22 transition metals missed by 0.4 eV per atom on average, and a compound carries its elements' errors in proportion.", "A label such as Cl1 counts that element's sites, in the structure's order.", "Our list of phases has no other structure of this formula, so none was compared.", "r²SCAN+rVV10 puts Cu's and Ag's filled d levels too high, so such a compound's gap is typically 1 to 2 eV too narrow, and can close."], "structure": {"cell": {"a": 4.976, "b": 12.938, "c": 13.052}, "sites": [["Ag", "8f", 0, 0.1522, 0.0531], ["Sc", "4c", 0, 0.8177, 0.25], ["Cl", "4c", 0, 0.2929, 0.25], ["Cl", "8f", 0, 0.0493, 0.6215], ["Cl", "8f", 0, 0.3174, 0.6065]], "relaxed_in": "r²SCAN+rVV10", "before_relaxation": {"source": "a calculated one from the Alexandria database", "space_group": "Cmcm", "cell": {"a": 4.965, "b": 13.787, "c": 13.181}, "sites": [["Ag", "8f", 0, 0.1337, 0.0669], ["Sc", "4c", 0, 0.8131, 0.25], ["Cl", "4c", 0, 0.2923, 0.25], ["Cl", "8f", 0, 0.0613, 0.6197], ["Cl", "8f", 0, 0.3169, 0.6101]]}}, "values": {"formation_energy_eV_per_atom": -1.514, "energy_above_hull_meV_per_atom": 78, "cohesive_energy_eV_per_atom": 3.65, "band_gap_eV": 2.81, "gap_is_direct": false, "least_direct_gap_eV": 3.05, "density_g_per_cm3": 3.46, "volume_Å3_per_atom": 26.26, "magnetic_order": "none", "dimensions_of_bonding": 3, "is_polar": false, "nearest_neighbours_Å": {"Sc–Cl": 2.4, "Ag–Cl": 2.61}, "neighbours": {"Ag": "6 Cl at 2.61 to 3.15 Å", "Sc": "6 Cl (2 at 2.40, 2 at 2.51 and 2 at 2.56 Å) [ScCl₆ octahedron, angles 85 to 95°]", "Cl1": "2 Sc at 2.51 Å (165° apart) and 2 Ag at 3.15 Å", "Cl2": "1 Sc at 2.40 Å and 2 Ag at 2.64 and 2.76 Å", "Cl3": "1 Sc at 2.56 Å and 3 Ag (2 at 2.61 and 1 at 2.98 Å)"}, "shortest_distances_of_other_pairs_Å": {"Ag–Ag": 3.81, "Ag–Sc": 3.98}, "lowest_mixture_of_other_formulas": [{"formula": "AgCl", "space_group": "Fm-3m", "share_of_atoms": 0.5, "formation_energy_eV_per_atom": -0.673, "structure_is_from": "the Materials Project"}, {"formula": "ScCl3", "space_group": "R-3", "share_of_atoms": 0.5, "formation_energy_eV_per_atom": -2.51, "structure_is_from": "the Materials Project"}], "energy_above_that_mixture_meV_per_atom": 78}, "notes_on_the_results": {"notes": ["Through its 6 Cl, Ag shares edges with 3 Ag and 3 Sc, and corners with 3 Ag (Ag–Cl–Ag 109 to 144°) and 1 Sc. Through its 6 Cl, Sc shares edges with 6 Ag, and corners with 2 Ag and 2 Sc (Sc–Cl–Sc 165°).", "The formation energy is relative to fcc Ag, hcp Sc (ferromagnetic in r²SCAN+rVV10, unlike the real metal; the moments lower that metal by about 40 meV per Sc atom) and Cl₂ molecules.", "No moments survive from a start with parallel spins.", "The band gap is indirect, from a point near k = (0.44, 0, 0) to the zone-boundary point k = (0, 1, 0). The least direct gap lies at a point near k = (0, 0.44, 0). Here k is in the reciprocal axes of the conventional cell."], "on_the_method": {"known_error": "On compounds with a large volume per atom in our tests, it missed measured formation enthalpies by 0.06 eV per atom and volumes by 1.7% on average. Its competing phases and elements may have used any of our builds. Put on one zero, their energies agreed within 0.13 meV per atom in nine of ten, but about one magnetic run in fifty ended in another state."}}, "run_times": {"relaxation_and_ground_state": ["The learned potential PET-MAD, first guess at the structure, which DFT may not use (16 atoms): 11 s on 4 vCPUs (AMD EPYC).", "r²SCAN+rVV10 single point (16 atoms, 24 k-points, spin-polarised): 38 s on 4 vCPUs (Intel Xeon).", "r²SCAN+rVV10 single point (16 atoms, 96 k-points): 5 s on 16 vCPUs (AMD EPYC).", "r²SCAN+rVV10 relaxation (16 atoms, 24 k-points, 8 steps): 24 s on 16 vCPUs (Intel Xeon).", "r²SCAN+rVV10 single point with band energies, 2 runs (16 atoms, 24 k-points): 9 s (bands at 28 k-points) and 10 s (bands at 57 k-points) on 16 vCPUs (Intel Xeon).", "r²SCAN+rVV10 single point with band energies (16 atoms, 24 k-points, bands at 10 k-points): 36 s on 4 vCPUs (Intel Xeon).", "Together these used 18 vCPU-minutes."]}}